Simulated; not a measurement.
{"formula": "RbAs4O6At", "space_group": "P6/mmm", "property": "effective masses", "method": {"name": "r²SCAN+rVV10 without spin–orbit coupling or phonons, as the bare bands' conductivity masses, averaged over each edge's carriers at 300 K", "program": "The DFT code and BoltzTraP2 26.3.1", "known_error": "Without spin–orbit coupling, masses in compounds of Tl, Pb, Bi, Po or At can be far off, and in our tests on two lead chalcogenides were about four times the measured ones or more."}, "notes": ["A carrier's mass is the harmonic mean over directions.", "The distance to the next band is the least at one k-point, among the states within 0.1 eV of the edge.", "Spin–orbit coupling on its heavy atoms can change the masses markedly.", "The remaining notes are on the crystal's structure and ground state.", "Nearly all the compounds of At from which the hull is built are copies of like elements' compounds, so a missing competing phase is likelier than usual.", "Spin–orbit coupling, left out unless a result names it, is strong in At. In our r²SCAN tests it raised four astatides' formation energies by 0.2 eV per At atom, lowered KAtF₄'s by as much, and narrowed the astatides' gaps by up to 0.9 eV.", "The gap in r²SCAN+rVV10 is typically 20 to 30% too narrow, by our tests.", "With spin–orbit coupling a gap in r²SCAN+rVV10 is usually too narrow, so it needn't be nearer the real one than the gap without."], "structure": {"cell": {"a": 5.294, "c": 9.319}, "sites": [["Rb", "1a", 0, 0, 0], ["As", "4h", "1/3", "2/3", 0.2846], ["O", "6i", 0.5, 0, 0.1801], ["At", "1b", 0, 0, 0.5]], "relaxed_in": "r²SCAN+rVV10", "starting_structure": "a guess, made by putting other elements into another crystal's structure, with its cell estimated from like compounds, by learned potentials and a fit to DFT's volumes"}, "values": {"electron_mass_mₑ": 0.42, "electron_masses_by_direction_mₑ": {"in the ab plane": 0.33, "along c": 0.97}, "electron_density_of_states_mass_mₑ": 0.44, "effective_density_of_conduction_states_at_300_K_per_cm3": 7.2e+18, "conduction_bottom_at": "Γ", "distance_to_the_next_conduction_band_eV": 0.13, "hole_mass_mₑ": 0.87, "hole_masses_by_direction_mₑ": {"in the ab plane": 0.61, "along c": 5.9}, "hole_density_of_states_mass_mₑ": 2.4, "effective_density_of_valence_states_at_300_K_per_cm3": 9.3e+19, "valence_top_at": "L", "distance_to_the_next_valence_band_eV": 1.34}, "ground_state": {"method": "r²SCAN+rVV10", "program": "dft", "energy_above_hull_meV_per_atom": 0, "magnetic_order": "none"}, "run_times": {"this_property": ["r²SCAN+rVV10 single point with band energies (12 atoms, 75 k-points, bands at 30 k-points): 20 s on 4 vCPUs (Intel Xeon).", "r²SCAN+rVV10 single point with band energies, 4 runs (12 atoms, 75 k-points): from 16 s (bands at 151 k-points) to 29 s (bands at 320 k-points) on 16 vCPUs (Intel Xeon), summing to 93 s.", "BoltzTraP2, band interpolation and Boltzmann transport (12 atoms, 4 bands, 288 irreducible k-points): 4 s on 4 vCPUs (AMD EPYC).", "Together these used 26 vCPU-minutes."]}}